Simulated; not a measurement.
{"formula": "La2TiVN5", "space_group": "Cmc2_1", "property": "spontaneous polarisation and its reversal", "method": {"name": "r²SCAN, with a search for a non-polar structure from which the Berry phase could be followed, at 0 K", "program": "The DFT code, with our own scripts for that search", "known_error": "In our tests on eight crystals a second program repeated the reference's energy within about 4 meV per atom, but those references all had sound paths to their crystals, and lay less than 200 meV per atom above them."}, "notes": ["The reference was relaxed with its symmetry held, and is given with its own axes, origin and order of sites.", "The search went on to far references, which take a large shear, or a shift of over 1.2 Å for some atom or 0.56 Å as a root mean square.", "References were sought only in the crystal's primitive cell. An antipolar order that needs a larger cell wasn't tried, and could lie far lower, even below the crystal."], "caution": "Some of these results are doubtful; see the notes after them.", "values": {"spontaneous_polarisation_μC_per_cm2": null, "switching_barrier_upper_bound_meV_per_atom": null, "polar_well_depth_upper_bound_meV_per_atom": null, "ideal_switching_field_upper_bound_MV_per_cm": null, "reference_energy_above_the_crystal_meV_per_atom": 207, "reference_structure": {"space_group": "Cmcm", "cell": {"a": 3.367, "b": 15.078, "c": 9.687}, "sites": [["La", "8f", 0, 0.3884, 0.0561], ["Ti", "4c", 0, 0.7224, 0.25], ["V", "4c", 0, 0.0763, 0.25], ["N", "4a", 0, 0, 0], ["N", "4c", 0, 0.5327, 0.25], ["N", "4c", 0, 0.839, 0.25], ["N", "8f", 0, 0.1779, 0.124]]}}, "structure": {"cell": {"a": 3.32, "b": 14.193, "c": 10.419}, "sites": [["La", "4a", 0, 0.1173, 0], ["La", "4a", 0, 0.1345, 0.358], ["Ti", "4a", 0, 0.21, 0.6479], ["V", "4a", 0, 0.4431, 0.2375], ["N", "4a", 0, 0.0399, 0.6583], ["N", "4a", 0, 0.2924, 0.0272], ["N", "4a", 0, 0.3231, 0.2909], ["N", "4a", 0, 0.3386, 0.6711], ["N", "4a", 0, 0.4979, 0.8839]], "relaxed_in": "r²SCAN", "starting_structure": "a calculated one from the Alexandria database"}, "ground_state": {"method": "r²SCAN", "program": "dft", "energy_above_hull_meV_per_atom": 27, "magnetic_order": "none"}, "notes_on_the_results": {"notes": ["No polarisation or barrier is given. The reference is a non-polar structure halfway to the reversed crystal, but it has no gap, or one under 0.15 eV, in r²SCAN (whose gaps are usually too narrow). Each atom is taken straight to a nearby place of its kind in the reversed copy, so routes on which a group turns far, and most on which layers slide, aren't tried.", "With no path to it, a reference this high says little of how firmly the crystal is polar, and no depth is given for the polar well.", "A far one, in space group C2/c, lies 708 meV per atom above the crystal. It gives no polarisation, since it has no gap, or one under 0.15 eV, in r²SCAN (whose gaps are usually too narrow).", "The remaining notes are on the crystal's structure and ground state.", "At its size, the gap in r²SCAN is typically 20 to 40% too narrow, by our tests, and can be under half the real one."]}, "run_times": {"this_property": ["r²SCAN relaxation, 5 runs (18 atoms): from 15 s (81 k-points, 9 steps) to 46 s (480 k-points, 5 steps) on 16 vCPUs (AMD EPYC), summing to 1.9 min.", "r²SCAN single point, 2 runs (18 atoms): 18 s (432 k-points) and 24 s (480 k-points) on 16 vCPUs (AMD EPYC).", "Together these used 42 vCPU-minutes."]}}